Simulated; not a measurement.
{"formula": "CuPdO2", "space_group": "Pmna", "property": "shifts of the vibrations at Γ with pressure", "method": {"name": "harmonic modes at Γ, from force constants by displacements in r²SCAN, in cells with 2% less and more volume, with the shape and atoms relaxed, in the same magnetic order", "program": "Our DFT code, with our own scripts for the modes and their slopes", "known_error": "We haven't tested a magnet's slopes against measurement, but in 14 insulators without moments, half of 62 measured slopes, all under 10 cm⁻¹ per GPa, were met within 0.4."}, "notes": ["A Grüneisen parameter is −d ln ν/d ln V, and a slope is that times the frequency over the bulk modulus, both at zero pressure and 0 K.", "In our tests, two codes' Grüneisen parameters differed by up to 0.15 for lines above 170 cm⁻¹, and mostly by up to 0.4 for those from 90 to 150, and none under 90 was compared. For a line near 90 cm⁻¹ that pressure softens fast, they were −5.9 and −4.4.", "Polar modes are taken at their transverse frequencies.", "The remaining notes are on the crystal's structure and ground state.", "r²SCAN can choose the wrong magnetic order, or give one to a crystal that really has none."], "caution": "The crystal's structure or ground state is in some doubt; see the notes after the results.", "structure": {"cell": {"a": 5.247, "b": 4.184, "c": 4.214}, "sites": [["Cu", "2a", 0, 0, 0], ["Pd", "2c", 0.5, 0.5, 0], ["O", "4g", 0.25, 0.2333, 0.25]], "relaxed_in": "r²SCAN", "starting_structure": "a calculated one from the Materials Project"}, "values": {"highest_mode_slope_cm-1_per_GPa": 5.0, "highest_mode_gruneisen_parameter": 1.32, "least_gruneisen_parameter_of_modes_from_50_cm-1": 0.0, "modes": [{"frequency_cm-1": 112, "symmetry": "B1u", "allowed_in": "infrared", "gruneisen_parameter": 0.3, "slope_cm-1_per_GPa": 0.2, "kinetic_energy_and_motion": "Cu 68%, Pd 32%"}, {"frequency_cm-1": 155, "symmetry": "B2u", "allowed_in": "infrared", "gruneisen_parameter": 0.0, "slope_cm-1_per_GPa": 0.0, "kinetic_energy_and_motion": "Cu 87%"}, {"frequency_cm-1": 170, "symmetry": "B1u", "allowed_in": "infrared", "gruneisen_parameter": 0.41, "slope_cm-1_per_GPa": 0.4, "kinetic_energy_and_motion": "Pd 66%, Cu 31%"}, {"frequency_cm-1": 177, "symmetry": "B2u", "allowed_in": "infrared", "gruneisen_parameter": 0.77, "slope_cm-1_per_GPa": 0.8, "kinetic_energy_and_motion": "Pd 87%"}, {"frequency_cm-1": 209, "symmetry": "B3u", "allowed_in": "infrared", "gruneisen_parameter": 0.74, "slope_cm-1_per_GPa": 0.9, "kinetic_energy_and_motion": "Cu 57%, Pd 35%"}, {"frequency_cm-1": 210, "symmetry": "Au", "allowed_in": "neither Raman nor infrared", "gruneisen_parameter": 0.68, "slope_cm-1_per_GPa": 0.9, "kinetic_energy_and_motion": "Pd 52%, Cu 41%"}, {"frequency_cm-1": 249, "symmetry": "B1u", "allowed_in": "infrared", "gruneisen_parameter": 0.74, "slope_cm-1_per_GPa": 1.1, "kinetic_energy_and_motion": "Cu 58%, Pd 35%"}, {"frequency_cm-1": 299, "symmetry": "Au", "allowed_in": "neither Raman nor infrared", "gruneisen_parameter": 1.39, "slope_cm-1_per_GPa": 2.5, "kinetic_energy_and_motion": "Cu 56%, Pd 44%"}, {"frequency_cm-1": 328, "symmetry": "B2u", "allowed_in": "infrared", "gruneisen_parameter": 1.44, "slope_cm-1_per_GPa": 2.9, "kinetic_energy_and_motion": "Cu 66%, Pd 34%"}, {"frequency_cm-1": 342, "symmetry": "B1g", "allowed_in": "Raman", "gruneisen_parameter": 2.24, "slope_cm-1_per_GPa": 4.6, "kinetic_energy_and_motion": "O 100%; stretches Cu–O"}, {"frequency_cm-1": 399, "symmetry": "B2g", "allowed_in": "Raman", "gruneisen_parameter": 1.6, "slope_cm-1_per_GPa": 3.8, "kinetic_energy_and_motion": "O 100%; stretches Pd–O and Cu–O"}, {"frequency_cm-1": 477, "symmetry": "B3g", "allowed_in": "Raman", "gruneisen_parameter": 1.39, "slope_cm-1_per_GPa": 4.0, "kinetic_energy_and_motion": "O 100%; stretches Cu–O"}, {"frequency_cm-1": 487, "symmetry": "Ag", "allowed_in": "Raman", "gruneisen_parameter": 1.26, "slope_cm-1_per_GPa": 3.7, "kinetic_energy_and_motion": "O 100%; stretches Pd–O and Cu–O"}, {"frequency_cm-1": 503, "symmetry": "B1g", "allowed_in": "Raman", "gruneisen_parameter": 1.57, "slope_cm-1_per_GPa": 4.8, "kinetic_energy_and_motion": "O 100%; stretches Pd–O"}, {"frequency_cm-1": 514, "symmetry": "Au", "allowed_in": "neither Raman nor infrared", "gruneisen_parameter": 1.47, "slope_cm-1_per_GPa": 4.6, "kinetic_energy_and_motion": "O 92%; stretches Pd–O and Cu–O"}, {"frequency_cm-1": 515, "symmetry": "B3u", "allowed_in": "infrared", "gruneisen_parameter": 1.62, "slope_cm-1_per_GPa": 5.0, "kinetic_energy_and_motion": "O 92%; stretches Cu–O"}, {"frequency_cm-1": 542, "symmetry": "B2u", "allowed_in": "infrared", "gruneisen_parameter": 1.35, "slope_cm-1_per_GPa": 4.4, "kinetic_energy_and_motion": "O 81%; stretches Pd–O and Cu–O"}, {"frequency_cm-1": 547, "symmetry": "B1u", "allowed_in": "infrared", "gruneisen_parameter": 1.36, "slope_cm-1_per_GPa": 4.5, "kinetic_energy_and_motion": "O 81%; stretches Pd–O and Cu–O"}, {"frequency_cm-1": 599, "symmetry": "B3u", "allowed_in": "infrared", "gruneisen_parameter": 1.42, "slope_cm-1_per_GPa": 5.1, "kinetic_energy_and_motion": "O 84%; stretches Pd–O"}, {"frequency_cm-1": 630, "symmetry": "B3g", "allowed_in": "Raman", "gruneisen_parameter": 1.15, "slope_cm-1_per_GPa": 4.4, "kinetic_energy_and_motion": "O 100%; stretches Pd–O"}, {"frequency_cm-1": 632, "symmetry": "B1u", "allowed_in": "infrared", "gruneisen_parameter": 1.32, "slope_cm-1_per_GPa": 5.0, "kinetic_energy_and_motion": "O 93%; stretches Cu–O and Pd–O"}], "bulk_modulus_GPa": 166, "percent_change_of_axes_for_1_percent_of_volume": {"a": 0.08, "b": 0.48, "c": 0.44}}, "ground_state": {"method": "r²SCAN", "program": "our DFT code", "energy_above_hull_meV_per_atom": 0, "magnetic_order": "antiferromagnetic"}, "notes_on_the_results": {"notes": ["A separate calculation of its harmonic spectrum, by frozen waves, found no imaginary mode at its own wavevectors.", "The remaining notes are on the crystal's structure and ground state.", "Only estimates put some other structures of this formula higher, so one may still be lower. They rest partly on a stored DFT result in VASP's r²SCAN, shifted by a fit to the scale of our DFT code's r²SCAN, and partly on a structure that a learned potential relaxed, and DFT didn't.", "Without a U, the gap in r²SCAN of a compound with moments on an open d shell can be several times too narrow."]}, "run_times": {"this_property": ["Our DFT code, r²SCAN relaxation in a fixed cell, 6 runs (16 atoms, 210 k-points, spin-polarised): from 17 s (1 step) to 30 s (3 steps) on 16 vCPUs (AMD EPYC), summing to 2.4 min.", "Our DFT code, r²SCAN finite-difference Γ-point phonons with their ground state, 3 runs (16 atoms, 120 k-points, spin-polarised): 3.4 to 5.9 min each on 16 vCPUs, summing to 15 min.", "Together these used 4.7 vCPU-hours."]}}